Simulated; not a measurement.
{"formula": "LaTaO4", "space_group": "P2_1/c", "property": "band gap", "method": {"name": "HSE06, without phonons or spin–orbit coupling, but for the values that name the coupling", "program": "dft", "known_error": "In our tests on 35 oxides of early transition metals to which it gave over 4 eV, HSE06's gap was always wider than the measured one, mostly an edge of absorption, by 1.0 eV on average."}, "notes": ["HSE06's band edges were sought on its k-mesh, at points where the ground state's bands lie at or near their edges, and where its own levels pointed to a narrower gap. So a place that symmetry doesn't fix is usually taken from those bands, and is only rough.", "The change that spin–orbit coupling makes to the gap is from HSE06 made self-consistent with it.", "Coordinates of k are in the reciprocal axes of the conventional cell."], "structure": {"cell": {"a": 7.67, "b": 5.576, "c": 7.82, "beta": 101.42}, "sites": [["La", "4e", 0.1553, 0.2274, 0.4028], ["Ta", "4e", 0.3329, 0.7346, 0.1978], ["O", "4e", 0.1183, 0.5172, 0.1687], ["O", "4e", 0.165, -0.0099, 0.1368], ["O", "4e", 0.332, 0.6663, 0.948], ["O", "4e", 0.4473, 0.0833, 0.7894]], "relaxed_in": "r²SCAN", "starting_structure": "a measured one from the Crystallography Open Database"}, "values": {"band_gap_eV": 5.06, "gap_type": "indirect", "valence_top_at": "near k = (0.32, 0, −0.37)", "conduction_bottom_at": "Γ", "least_direct_gap_eV": 5.16, "least_direct_gap_at": "Γ", "band_gap_with_spin_orbit_eV": 5.01, "least_direct_gap_with_spin_orbit_eV": 5.11}, "ground_state": {"method": "r²SCAN", "program": "dft", "energy_above_hull_meV_per_atom": 0, "band_gap_eV": 3.97, "band_gap_with_spin_orbit_eV": 3.92, "magnetic_order": "none"}, "run_times": {"this_property": ["HSE06 single point with band energies, 2 runs (24 atoms, 18 k-points): 59 s (bands at 1 k-point) and 1.7 min (bands at 5 k-points) on 16 vCPUs (AMD EPYC).", "HSE06+SOC single point with band energies (24 atoms, 18 k-points, bands at 1 k-point): 11 min on 32 vCPUs (AMD EPYC).", "Together these used 6.7 vCPU-hours."]}}